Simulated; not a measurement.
{"material": "amorphous Si₂N₂O", "defect": "P in place of Si", "method": "These results are calculated by density functional theory, in the hybrid HSE06 unless a key names another functional. The film is modelled by 6 periodic cells, with no surface, which were chosen from 32 for a low energy, a wide gap and few dangling bonds. First the learned potential PET-MAD-S 1.6 quenched 1 from the melt at about 60 K/ps, with springs to keep hot anions from pairing; learned NEP potentials quenched 5 from the melt at about 4 K/ps and a chosen density, with springs against gas molecules, and the learned PET-MAD-S 1.6 annealed those. r²SCAN then aged each by keeping whichever of over 100 local disturbances lowered it, and r²SCAN+rVV10 relaxed it to zero stress. Plain r²SCAN then relaxed its atoms once more. Each site is a random Si atom of a cell. The film only relaxes about the defect, and isn't melted or annealed with it, so an impurity that was there during growth may be bonded otherwise. Our plane-wave PAW DFT code relaxed each charge at fixed volume and spin, first in r²SCAN (500 eV) from distorted starts and from the neighbouring charges' structures, and then in HSE06 (450 eV) from the best of those, at the k-point (¼, ¼, ¼), with Γ too for the band edges. Spin–orbit coupling and zero-point motion are left out. Charged cells have Kumagai and Oba's correction, and vertical levels that of Gake et al., both in our own code, with the film's dielectric constants from perturbation theory in r²SCAN, at Γ in one to three of its cells.", "known_error": "In our tests, mostly on vacancies, H and main-group guests in oxides and nitrides, a site's thermodynamic level in HSE06 moved by 0.05 eV in VASP at the same structures (root mean square), by 0.2 in a cell four times as large, and by 0.2 with 60% more starts, which moved a mean of six sites by 0.1. Most hardly moved, and a few by 1 eV or more. Those starts moved HSE06's vertical levels by 0.4 eV, and formation energies in both HSE06 and r²SCAN by 0.2, apart from two sites in Si₃N₄. Where we compared them, HSE06's gaps of such cells lay from about 1.5 eV under measured ones (SiO₂ and AlN) to about 1 over (Nb₂O₅), so whether a level near an edge is in a real film's gap isn't settled.", "check_against_measurements": "We found no measured level of an identified defect in an amorphous nitride. In HSE06, eleven vertical levels in amorphous oxides were 0.9 eV from measured absorption, photoemission and detrapping energies (root mean square), which misses our bar of 0.6, though an absorption also has the attraction that these leave out. The error in a change was 1.2 eV, against 2.1 for predicting none. HSE06's thermodynamic levels in two silicate glasses failed against redox potentials in melts: under 80% of pairs were in order, and changes were worse than predicting none. A melt compensates each charge and these cells don't, and the errors follow the defect's charge, by about 1 eV for each unit.", "definitions": "A level is the Fermi level at which two relaxed charges are equal in energy, whatever barrier lies between them. A vertical level keeps the atoms of its first charge, and has no attraction between electron and hole. Each method's edges are its own highest filled and lowest empty levels of the same cell with nothing added. They can be tail states, and they and the film's own traps can lie on the miscoordinated atoms that a fast quench leaves. U is the level at which a charge gains an electron less that at which it loses one. It is given only at sites where every carrier is on or beside the defect, and the spin on the P changes in both steps with no bond between anions made or broken, so its mean needn't be the difference of the mean levels. A carrier counts as spread if under about half of it lies in a sphere of 15 atoms' volume. So small a cell can't hold a shallow, hydrogen-like state. A state with no unpaired electron is spin-restricted. Each method has its own state of each charge, which is the lowest that it found, except that one with a spread carrier has to be 0.7 eV lower to count, and one with a carrier trapped elsewhere 0.5 eV. Charges that weren't tried can be lower, as the film itself can trap further carriers. A bond is any contact within 0.45 Å of the covalent radii's sum that no third atom bridges at over 80°. Formation energies have the Fermi level at the method's own valence edge, and exchange atoms with black P and Si. They leave out what the glass itself gained, where undoing the defect shows a gain. If the P held all the change, its formal valence would be the charge plus 4. An atom's spin or share is that in its Voronoi cell.", "charges_tried": ["+1", "0", "−1"], "site": "6 of 6", "place_angstrom": [1.33, 10.3, 9.33], "bonds_of_the_Si_that_was_there_in_r2scan": "N at 1.70, N at 1.80, N at 1.81, N at 1.82 Å", "the_host_cells_atoms_by_number_of_bonds_in_r2scan": {"N": {"3": 44}, "O": {"2": 20, "3": 2}, "Si": {"4": 42, "5": 2}}, "structure_before_relaxing_made_from_the_r2scan_host": {"lattice_angstrom": [[10.602, 0.083, -0.054], [0.084, 11.062, -0.032], [-0.054, -0.032, 10.816]], "positions_angstrom": {"N1": [1.18, 4.73, 6.43], "N2": [1.58, 5.72, 3.87], "N3": [7.95, 3.45, 2.6], "N4": [6.39, 2.63, 0.89], "N5": [0.71, 10.54, 4.69], "N6": [7.68, 6.04, 6.36], "N7": [5.09, 1.87, 3.32], "N8": [0.5, 0.35, 10.41], "N9": [1.75, 10.67, 7.6], "N10": [3.73, 3.99, 5.15], "N11": [10.57, 3.55, 3.62], "N12": [10.17, 7.51, 6.52], "N13": [0.47, 1.92, 6.33], "N14": [1.13, 6.64, 10.46], "N15": [5.77, 1.3, 9.47], "N16": [9.42, 2.08, 1.14], "N17": [5.32, 9.5, 9.59], "N18": [10.58, 5.58, 1.64], "N19": [3.13, 9.51, 5.32], "N20": [6.38, 7.42, 2.72], "N21": [7.07, 0.59, 7.64], "N22": [2.62, 10.17, 10.61], "N23": [6.09, 7.38, 8.45], "N24": [8.04, 8.15, 4.47], "N25": [5.72, 9.97, 3.44], "N26": [0.22, 8.9, 9.09], "N27": [7.38, 8.5, 0.16], "N28": [8.34, 10.9, 10.56], "N29": [8.08, 9.09, 7.98], "N30": [3.73, 8.57, 7.42], "N31": [8.54, 4.3, 10.58], "N32": [3.04, 10.73, 2.77], "N33": [9.77, 10.49, 6.89], "N34": [2.86, 6.34, 1.61], "N35": [1.71, 4.02, 0.22], "N36": [4.87, 0.29, 1.04], "N37": [4.46, 8.61, 1.33], "N38": [9.27, 6.07, 4.09], "N39": [8.59, 10.11, 2.65], "N40": [3.58, 7.42, 9.87], "N41": [3.68, 2.65, 10.72], "N42": [8.71, 1.93, 9.42], "N43": [9.44, 1.37, 3.97], "N44": [8.12, 6.32, 1.61], "O45": [0.46, 10.69, 2.09], "O46": [4.87, 2.58, 7.28], "O47": [5.35, 7.4, 5.78], "O48": [2.03, 2.79, 8.4], "O49": [5.41, 4.29, 3.02], "O50": [7.57, 10.56, 5.29], "O51": [3.0, 5.02, 9.05], "O52": [4.33, 0.14, 7.2], "O53": [5.16, 5.25, 7.16], "O54": [7.67, 3.92, 7.96], "O55": [6.46, 3.69, 5.6], "O56": [5.51, 6.3, 0.45], "O57": [1.63, 7.01, 8.02], "O58": [2.65, 6.65, 5.86], "O59": [9.03, 3.58, 5.77], "O60": [1.61, 8.43, 3.27], "O61": [1.81, 1.58, 1.53], "O62": [2.93, 3.52, 2.62], "O63": [3.9, 7.56, 3.81], "O64": [10.26, 3.92, 8.35], "O65": [10.0, 8.79, 0.72], "O66": [9.3, 6.73, 10.06], "Si67": [0.99, 6.46, 6.71], "Si68": [0.83, 3.27, 7.41], "Si69": [1.46, 5.56, 0.87], "Si70": [4.6, 0.22, 2.77], "Si71": [0.49, 0.11, 6.39], "Si72": [4.19, 3.35, 3.59], "Si73": [10.58, 5.25, 3.33], "Si74": [7.97, 6.9, 3.22], "Si75": [5.02, 3.87, 6.34], "Si76": [5.09, 8.48, 2.91], "Si77": [4.08, 7.1, 0.64], "Si78": [2.56, 2.9, 1.18], "Si79": [10.09, 2.6, 5.0], "Si80": [8.82, 3.58, 9.04], "Si81": [7.42, 0.81, 9.34], "Si82": [8.55, 9.61, 0.88], "Si83": [2.66, 3.58, 9.68], "Si84": [7.76, 4.31, 6.38], "Si85": [2.15, 9.88, 3.95], "Si86": [10.47, 7.86, 10.28], "Si87": [4.6, 8.18, 8.77], "Si88": [8.03, 3.11, 0.84], "Si89": [3.24, 10.12, 6.94], "Si90": [9.8, 8.94, 7.67], "Si91": [5.43, 1.14, 7.81], "Si92": [4.38, 9.95, 0.17], "Si93": [2.38, 5.04, 5.22], "Si94": [8.05, 10.49, 6.83], "Si95": [1.72, 11.09, 1.07], "Si96": [9.41, 2.57, 2.75], "Si97": [3.81, 7.97, 5.78], "Si98": [6.9, 8.67, 9.28], "Si99": [6.31, 2.99, 2.57], "Si100": [2.34, 6.48, 9.31], "Si101": [8.84, 7.02, 5.48], "Si102": [10.1, 10.91, 3.35], "Si103": [6.14, 6.57, 6.96], "Si104": [2.43, 7.05, 3.11], "Si105": [5.16, 1.74, 0.12], "Si106": [7.42, 9.69, 3.92], "Si107": [9.22, 5.72, 0.52], "Si108": [6.75, 7.16, 1.07], "Si109": [9.57, 1.02, 10.62], "P110": [1.33, 10.3, 9.33]}}, "gap_in_hse06_ev": 4.62, "gap_in_r2scan_ev": 3.67, "levels": [{"charges": "+1/0", "above_valence_edge_in_hse06_ev": 3.16, "below_conduction_edge_in_hse06_ev": 1.46, "above_valence_edge_in_r2scan_ev": 2.4}, {"charges": "0/−1", "above_valence_edge_in_hse06_ev": 3.13, "below_conduction_edge_in_hse06_ev": 1.49, "above_valence_edge_in_r2scan_ev": 2.49}, {"charges": "+1/−1", "above_valence_edge_in_hse06_ev": 3.15, "below_conduction_edge_in_hse06_ev": 1.47, "above_valence_edge_in_r2scan_ev": 2.44}], "vertical_levels": [{"from_charge": "0", "to_charge": "+1", "above_valence_edge_in_hse06_ev": 1.33, "below_conduction_edge_in_hse06_ev": 3.29}, {"from_charge": "0", "to_charge": "−1", "above_valence_edge_in_hse06_ev": 4.53, "below_conduction_edge_in_hse06_ev": 0.09}, {"from_charge": "−1", "to_charge": "0", "above_valence_edge_in_hse06_ev": 1.54, "below_conduction_edge_in_hse06_ev": 3.08}], "u_by_charge_in_hse06_ev": {"0": -0.03}, "states_in_hse06": [{"charge": "+1", "unpaired_electrons": 0, "lowest_of_the_charges_tried_at_fermi_levels": "below 3.15 eV", "formation_energy_in_r2scan_ev": 0.65, "correction_included_in_hse06_ev": 0.26, "bonds_of_the_added_P": "N at 1.54, N at 1.74, N at 1.76, N at 1.78 Å", "unpaired_electrons_tried_in_either_method": [0], "starts": {"HSE06": 1, "r²SCAN": 7}, "largest_force_ev_per_angstrom": 0.007, "relaxed_positions_of_atoms_that_moved_over_0.15_angstrom": {"N8": [0.31, 0.54, 9.82], "N22": [2.43, 10.2, 10.62], "N42": [8.44, 2.07, 9.62], "O61": [1.73, 1.51, 1.29], "O62": [2.87, 3.35, 2.64], "Si88": [8.06, 3.01, 0.69], "Si95": [1.97, 11.0, 1.43]}}, {"charge": "0", "unpaired_electrons": 1, "carriers": "on or beside the defect", "formation_energy_in_r2scan_ev": 3.04, "bonds_of_the_added_P": "N at 1.56, N at 1.77, N at 1.78 Å", "atoms_with_most_spin": [{"atom": "P110", "spin": 0.42}, {"atom": "N22", "spin": 0.24, "from_the_added_atom_angstrom": 2.3, "bonds": "Si at 1.69, Si at 1.72 Å"}], "unpaired_electrons_tried_in_either_method": [1], "starts": {"HSE06": 1, "r²SCAN": 11}, "largest_force_ev_per_angstrom": 0.042, "relaxed_positions_of_atoms_that_moved_over_0.15_angstrom": {"N3": [8.01, 3.41, 2.47], "N8": [0.33, 0.49, 9.72], "N9": [1.66, 10.63, 7.46], "N22": [2.61, 10.2, 10.96], "N32": [3.09, 10.82, 2.95], "N42": [8.45, 2.06, 9.6], "O61": [1.72, 1.54, 1.4], "Si88": [8.09, 2.99, 0.67], "Si95": [2.06, 11.02, 1.51], "P110": [1.23, 10.33, 9.16]}}, {"charge": "−1", "unpaired_electrons": 0, "carriers": "on or beside the defect", "lowest_of_the_charges_tried_at_fermi_levels": "above 3.15 eV", "formation_energy_in_r2scan_ev": 5.53, "correction_included_in_hse06_ev": 0.28, "bonds_of_the_added_P": "N at 1.57, N at 1.73 Å", "other_minima": [{"uncorrected_energy_over_this_in_hse06_ev": 0.16, "unpaired_electrons": 2, "carriers": "some trapped elsewhere in the film"}, {"uncorrected_energy_over_this_in_hse06_ev": 0.25, "unpaired_electrons": 0}], "unpaired_electrons_tried_in_either_method": [0, 2], "starts": {"HSE06": 3, "r²SCAN": 15}, "largest_force_ev_per_angstrom": 0.015, "relaxed_positions_of_atoms_that_moved_over_0.15_angstrom": {"N8": [0.51, 0.46, 10.03], "N9": [1.99, 11.04, 7.06], "N19": [3.26, 9.39, 5.23], "N21": [7.19, 0.69, 7.63], "N22": [2.6, 10.27, 11.03], "N32": [3.08, 10.84, 2.97], "N42": [8.59, 2.03, 9.6], "O52": [4.62, 0.0, 7.05], "O63": [3.95, 7.43, 3.75], "Si88": [8.1, 2.97, 0.71], "Si89": [3.32, 10.19, 6.79], "Si95": [2.02, 11.09, 1.62], "P110": [1.67, 10.45, 9.58]}}]}